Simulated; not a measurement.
{"title": "First ligand exchange, on hydroxylated α-Al₂O₃(0001), with 15.3 bridging OH per nm²: WOCl₄ binds at O–H and loses Cl as HCl", "sort": "first ligand exchange", "process": "Steps of this sort occur in a precursor's half-cycle of atomic layer deposition. These molecules and this surface are one of many combinations that were calculated for comparison, and need not be a working process.", "equation": "O–H* + WOCl₄ → O–WOCl₃* + HCl", "notation": "A star marks what is bound to the surface.", "surface": "hydroxylated α-Al₂O₃(0001), with 15.3 bridging OH per nm²", "molecules": ["WOCl₄, tetrachlorooxotungsten", "HCl, hydrogen chloride"], "series": [{"series": "on several surfaces: WOCl₄ binds at X–H and loses Cl as HCl", "what_changes": "the surface", "here": "hydroxylated α-Al₂O₃(0001), with 15.3 bridging OH per nm²"}, {"series": "on hydroxylated α-Al₂O₃(0001), with 15.3 bridging OH per nm²: MOCl₄ binds at O–H and loses Cl as HCl", "what_changes": "the central atom M", "here": "W"}, {"series": "on hydroxylated α-Al₂O₃(0001), with 15.3 bridging OH per nm²: a precursor of W binds at O–H and loses Cl as HCl", "what_changes": "the rest of the precursor", "here": "WOCl₄"}], "method": {"slab": "The slab was cut from the bulk crystal, with 4 Al–O₃–Al layers, of which the lowest is held. Each outer Al was replaced by three H. Its back is bare and relaxed. The cell has r²SCAN+rVV10's own lattice constants. For this record DFT relaxed all but the 35 held atoms of the slab's 154 (Al₄₉H₂₁O₈₄), in a periodic cell of 12.58 by 12.58 Å at 120° (1.37 nm²) that is 25 Å high. Any DFT that went into making the slab beforehand, as for its lattice constants, was done in our DFT code, another plane-wave PAW code.", "dft": "Plane-wave PAW DFT in VASP 6.6.1, with a cutoff of 500 eV, the Γ point alone, Gaussian smearing of 0.01 eV and a dipole correction. Each gas is one molecule in a box, at the same cutoff. The PAW datasets are VASP's Al, Cl_h, H_GW, O_GW_new and W_sv_GW, whose projectors are applied in real space on slabs. Structures were converged on r²SCAN+rVV10's own forces, to 0.03 eV/Å unless a doubt says otherwise, by our optimiser, in which a learned potential only chooses the next point. Each energy is then a single point from a fresh start, with its total moment held at a whole number. Where a closed shell on a slab had orbitals that polarise easily, or a narrow gap, a start with opposed moments was tried too, and a triplet if that won, if the gap was narrow or, in r²SCAN+rVV10, if one atom had filled and empty levels close together. A molecule with a small gap was tried at other total moments. Other methods began from r²SCAN+rVV10's moments, and on a slab kept an open shell's total. The lowest state is given, and that search can miss a lower one. The values in HSE06-D3(BJ), rev-vdW-DF2 and RPBE are such single points on r²SCAN+rVV10's structures, and not those methods' own minima or saddles. RPBE has no dispersion term, so can put a state that dispersion binds, as it does a large adsorbed molecule, far too high. Short launches in RPBE start each run, seed its spins, and print the charges of r²SCAN+rVV10's orbitals, which they then hold still. Their energies and forces, of which VASP can warn, aren't used.", "search": "Paths were searched with the potential PET-MAD (PET-MAD-S 1.6, learned from r²SCAN without spin), with D3(BJ) added. From 28 choices of reacting atoms it relaxed 208 poses with the bonds half made, tried to climb from 32 of them to saddles, and drove the bonds from 20 other starts, and found 29 paths, repeats included. The choices were of these sorts: at an OH bonded to two Al, with that group's own hydrogen; at an OH bonded to two Al, with the proton of a neighbour, an OH bonded to two Al; at an OH bonded to two Al, with that group's own hydrogen, from a start that also touches an OH bonded to two Al. A second learned potential made 171 further searches for saddles and relaxed 200 poses of the adsorbed gas. 8 of the lowest paths were then tried in DFT. The record gives one that runs downhill from the gas if there is one, and otherwise the lowest, preferring those without side reactions. Each saddle has a negative curvature in DFT, and was followed down on both sides. A lower path, or another reaction altogether, may exist. Any barrier between the gas and the path's start wasn't searched for in DFT.", "zero_point_terms": "They are harmonic, from the vibrations of 13 atoms at and around the reacting bonds, with all the others held. Each is for r²SCAN+rVV10's own states, and needn't suit a method whose value is between others. DFT's are from central differences of 0.03 Å, which soften the turning of an X–H, so that a free H₂'s or HF's reads up to about 200i cm⁻¹. "}, "known_errors": ["This sort of step missed our check against measurements. Against 4 measured apparent activation energies, of silanes with silica's OH and of water with Al–CH₃, with zero-point terms added, r²SCAN+rVV10 was off by 0.27 eV on average (31% of their mean size), and too low in 2. On the same structures the error was 0.26 eV (30%) in HSE06-D3(BJ), 0.28 eV (33%) in rev-vdW-DF2, 0.48 eV (56%) in RPBE. Of 5 differences over 0.3 eV between those cases, r²SCAN+rVV10 had the right sign in 3, and was off by 0.45 eV (55%) on average. One reference was measured in supercritical CO₂, and one is our slope through two measured rates. No barrier of a metal precursor, or on a nitride, was checked. As a rough test of energies, one molecule's ligand exchanges in r²SCAN+rVV10 released this share of a whole cycle's measured heat, which includes the film's condensation: 72% for Al₂O₃. These checks, and any counts of repeated searches, are from calculations in our DFT code, another code. On our DFT code's structures for 81 cases, VASP's barriers and energies differed from that code's by a mean 0.016 eV in r²SCAN+rVV10 (1.4% of their mean size), by 0.009 eV or less in HSE06-D3(BJ) and RPBE (under 1%), and by 0.031 eV in rev-vdW-DF2 (3%). In the 38 quickest of 64 cases that were repeated whole, r²SCAN+rVV10's values differed by a median 0.013 eV (1%). But three of those searches ended with another path or site, and had values up to fourfold, or 1.5 eV, apart.", "In 97 random steps of this kind, searched with one potential, a second search with twice the tries found a path more than 0.1 eV lower, or one with no barrier, in 16, where barriers averaged 0.9 eV. Three slower ones hadn't ended, and neither search can find a mechanism that wasn't among its routes.", "In our DFT code, a finer k-mesh moved barriers and reaction energies by under 0.01 eV on average (under 1%), and by 0.17 eV at most.", "Energies are electronic ones, extrapolated to no smearing, with no zero-point, thermal or entropy terms and no spin–orbit coupling. They hold for this slab and coverage, and the slab's size wasn't varied for this case."], "reacting_bonds": {"site_and_mechanism": "at an OH bonded to two Al, with that group's own hydrogen, from a start that also touches an OH bonded to two Al (as the search began, since a pair that it drew together doesn't meet on the path)", "bonds_to_form": ["H135–Cl158", "W155–O114"], "bonds_to_break": ["O114–H135"], "pairs_that_the_search_drew_together": ["W155–O128"], "bonds_free_to_break_or_stay": ["W155–Cl158"]}, "outcome": "One saddle was found on the path.", "values": [{"quantity": "barrier", "definition": "The energy of the saddle less that of the adsorbed complex. The path itself starts 0.12 eV above the latter, and no barrier between those two was calculated.", "eV": {"r²SCAN+rVV10": 0.78, "HSE06-D3(BJ)": 0.72, "rev-vdW-DF2": 0.72, "RPBE": 0.16}, "agreement": "The slab's 3 methods with dispersion span 0.06 eV, or 8% of r²SCAN+rVV10's value.", "zero_point_term_to_add_eV": {"r²SCAN+rVV10": -0.13}}, {"quantity": "saddle's energy from the gas", "definition": "The energy of the saddle less that of the reactants apart. It's negative where the saddle lies below the gas's level.", "eV": {"r²SCAN+rVV10": -0.33, "HSE06-D3(BJ)": -0.6, "rev-vdW-DF2": -0.3, "RPBE": 0.44}, "agreement": "The slab's 3 methods with dispersion agree on the sign, and span 0.30 eV, or 91% of r²SCAN+rVV10's value. RPBE, without dispersion, has the opposite sign to r²SCAN+rVV10.", "zero_point_term_to_add_eV": {"r²SCAN+rVV10": -0.11}}, {"quantity": "reverse barrier", "definition": "The energy of the saddle less that of the path's end.", "eV": {"r²SCAN+rVV10": 0.12, "HSE06-D3(BJ)": 0.2, "rev-vdW-DF2": 0.16, "RPBE": 0.27}, "agreement": "The slab's 3 methods with dispersion span 0.08 eV, or 67% of r²SCAN+rVV10's value.", "zero_point_term_to_add_eV": {"r²SCAN+rVV10": -0.01}}, {"quantity": "largest rise", "definition": "Each method's own largest rise from one state to a later one, between the reactants and the products, among the states that it calculated. In r²SCAN+rVV10 it's from the adsorbed complex to the saddle.", "eV": {"r²SCAN+rVV10": 0.78, "HSE06-D3(BJ)": 0.72, "rev-vdW-DF2": 0.72, "RPBE": 0.44}, "agreement": "The slab's 3 methods with dispersion span 0.06 eV, or 8% of r²SCAN+rVV10's value.", "zero_point_term_to_add_eV": {"r²SCAN+rVV10": -0.13}}, {"quantity": "adsorption energy", "definition": "The energy of the adsorbed complex less that of the reactants apart. It's negative where the gas binds. The value includes a change of the surface's own, in which Al99–O127 parted. Places near the reacting sites were searched, and DFT also began from the lowest pose of a separate search over the whole face.", "eV": {"r²SCAN+rVV10": -1.11, "HSE06-D3(BJ)": -1.32, "rev-vdW-DF2": -1.02, "RPBE": 0.28}, "agreement": "The slab's 3 methods with dispersion agree on the sign, and span 0.30 eV, or 27% of r²SCAN+rVV10's value. RPBE, without dispersion, has the opposite sign to r²SCAN+rVV10.", "zero_point_term_to_add_eV": {"r²SCAN+rVV10": 0.02}}, {"quantity": "reaction energy", "definition": "The energy of the products apart less that of the reactants apart. It's negative where the step releases energy. The surface after was relaxed from this path's end, and may not be in its lowest form.", "eV": {"r²SCAN+rVV10": -0.45, "HSE06-D3(BJ)": -0.79, "rev-vdW-DF2": -0.39, "RPBE": 0.38}, "agreement": "The slab's 3 methods with dispersion agree on the sign, and span 0.40 eV, or 89% of r²SCAN+rVV10's value. RPBE, without dispersion, has the opposite sign to r²SCAN+rVV10.", "zero_point_term_to_add_eV": {"r²SCAN+rVV10": -0.15}}, {"quantity": "reaction energy to the lowest product found", "definition": "The same equation's energy, to the lowest product of a separate search over sites and conformers, which a learned potential proposed and DFT relaxed. No path to that product was calculated. This case's series take this value. Its route or site, before it relaxed: at an OH bonded to two Al, with that group's own hydrogen, from a start that also touches an OH bonded to two Al. In it O114 is bonded to H135, Al110, Al100 and W155; O121 is bonded to W155, Al107 and Al100; W155 is bonded to O156, O121, O128, O114, Cl157, Cl160 and Cl159. It's the lower of the two in r²SCAN+rVV10, but in RPBE the product of the plain reaction energy lies lower.", "eV": {"r²SCAN+rVV10": -0.98, "HSE06-D3(BJ)": -1.19, "rev-vdW-DF2": -0.86, "RPBE": 0.45}, "agreement": "The slab's 3 methods with dispersion agree on the sign, and span 0.33 eV, or 34% of r²SCAN+rVV10's value. RPBE, without dispersion, has the opposite sign to r²SCAN+rVV10."}, {"quantity": "reaction energy before anything leaves", "definition": "The energy of the path's end less that of the reactants apart.", "eV": {"r²SCAN+rVV10": -0.45, "HSE06-D3(BJ)": -0.81, "rev-vdW-DF2": -0.45, "RPBE": 0.17}, "agreement": "The slab's 3 methods with dispersion agree on the sign, and span 0.36 eV, or 80% of r²SCAN+rVV10's value. RPBE, without dispersion, has the opposite sign to r²SCAN+rVV10.", "zero_point_term_to_add_eV": {"r²SCAN+rVV10": -0.11}}, {"quantity": "desorption energy of what leaves", "definition": "The energy of the products apart less that of the path's end. It includes the surface's relaxation afterwards, and no barrier to it was searched for.", "eV": {"r²SCAN+rVV10": 0.0, "HSE06-D3(BJ)": 0.02, "rev-vdW-DF2": 0.06, "RPBE": 0.21}, "agreement": "The slab's 3 methods with dispersion span 0.06 eV.", "zero_point_term_to_add_eV": {"r²SCAN+rVV10": -0.04}}], "rate_constants": {"about": "log₁₀ of rates in s⁻¹ over one saddle at one site, by harmonic transition-state theory. Each takes its method's energies, and r²SCAN+rVV10's quantum vibrations of the atoms that the zero-point terms cover, with those under 50 cm⁻¹ raised to that. The spread is that of the methods with dispersion. It isn't the whole error, since tunnelling, other paths, anharmonic motion and the other atoms' entropy are left out. None is given where a barrier is too low for the theory, or from a molecule that the method binds by under 3kT. They haven't been checked against measurements, and aren't rates of growth or etching.", "tables": [{"of": "From the gas over the saddle. It's for a free site and an ideal gas at 1 Torr, and holds while adsorbed molecules mostly desorb again. None is given where they would mostly fill the site.", "rates": [{"celsius": 300, "log10_per_second": {"r²SCAN+rVV10": 4.1, "HSE06-D3(BJ)": null, "rev-vdW-DF2": 3.8, "RPBE": -2.6}}, {"celsius": 400, "log10_per_second": {"r²SCAN+rVV10": 3.7, "HSE06-D3(BJ)": null, "rev-vdW-DF2": 3.4, "RPBE": -2.1}}]}, {"of": "From the adsorbed complex over the saddle. The molecule can desorb instead, so this doesn't rank gases by how readily they react.", "rates": [{"celsius": 100, "log10_per_second": {"r²SCAN+rVV10": 4.9, "HSE06-D3(BJ)": 5.7, "rev-vdW-DF2": 5.7, "RPBE": null}, "spread_in_decades": 0.8}, {"celsius": 200, "log10_per_second": {"r²SCAN+rVV10": 6.8, "HSE06-D3(BJ)": 7.4, "rev-vdW-DF2": 7.4, "RPBE": null}, "spread_in_decades": 0.6}, {"celsius": 300, "log10_per_second": {"r²SCAN+rVV10": 8.0, "HSE06-D3(BJ)": 8.5, "rev-vdW-DF2": 8.5, "RPBE": null}, "spread_in_decades": 0.5}, {"celsius": 400, "log10_per_second": {"r²SCAN+rVV10": 8.9, "HSE06-D3(BJ)": 9.3, "rev-vdW-DF2": 9.3, "RPBE": null}, "spread_in_decades": 0.4}]}]}, "notes": ["HSE06-D3(BJ)'s exact exchange is on VASP's coarser grid (PRECFOCK = Fast). "], "states": {"about": "All of these are r²SCAN+rVV10's, unless a key names another method. An atom's number is its place in the cell, and a bonded neighbour is any atom within about 1.3 times the sum of the covalent radii, which at a saddle can be a mere contact. Energies count from the surface before the step, with any arriving gas far away. An imaginary wavenumber is from DFT's curvature along a direction that the optimiser's model gave, so its size is roughly a lower limit. Stiff vibrations are the harmonic ones above 1300 cm⁻¹, of the atoms around the reacting bonds alone. A slab's gap and edges are those of the whole thin slab at its k-points, surface states and underside included, so they aren't the material's own. Where a molecule has no bound empty level, its LUMO is a state of its box. The dipole is the whole cell's, and is positive where its positive end is on top. Bader's charges are from VASP's smooth valence density, in basins that critic2 found, and in tests lay up to 0.23 e from those of our DFT code (about 6% of Si's, and 10% of H's). ", "in_order": [{"state": "the surface before the step", "is": "a minimum", "lengths_Å": {"O114–H135": 0.96}, "stiff_vibrations_per_cm": [3583, 3807], "bonded_neighbours_Å": {"O114": "H135 0.96, Al110 1.83, Al100 1.94", "O128": "H151 0.97, Al109 1.82, Al100 1.92", "H135": "O114 0.96"}, "bader_charges_e": {"O114": -1.45, "O128": -1.53, "H135": 0.61}, "gap_eV": {"r²SCAN+rVV10": 4.97, "HSE06-D3(BJ)": 5.65}, "band_edges_from_the_vacuum_eV": {"r²SCAN+rVV10": {"highest_filled": -5.57, "lowest_empty": -0.6}, "HSE06-D3(BJ)": {"highest_filled": -6.32, "lowest_empty": -0.67}}, "dipole_e_Å": 0.85}, {"state": "the arriving gas", "is": "a molecule of WOCl₄", "lengths_Å": {"W155–Cl158": 2.29}, "bonded_neighbours_Å": {"W155": "O156 1.68, Cl157 2.29, Cl158 2.29, Cl159 2.29, Cl160 2.29", "Cl158": "W155 2.29"}, "bader_charges_e": {"W155": 2.57, "Cl158": -0.46}, "homo_lumo_gap_eV": {"r²SCAN+rVV10": 2.36, "HSE06-D3(BJ)": 3.21}}, {"state": "the adsorbed complex", "is": "a minimum off the path, the lowest that was found with the gas whole, which may lie at another site", "energy_eV": -1.11, "lengths_Å": {"W155–Cl158": 2.37, "W155–O127": 2.01, "Cl160–H143": 2.15}, "stiff_vibrations_per_cm": [3582, 3811], "bonded_neighbours_Å": {"O127": "H150 1.00, W155 2.01, Al108 2.16", "H143": "O123 0.97", "W155": "O156 1.71, O127 2.01, Cl159 2.29, Cl157 2.35, Cl158 2.37, Cl160 2.46", "Cl158": "W155 2.37", "Cl160": "W155 2.46"}, "bader_charges_e": {"O127": -1.3, "H143": 0.67, "W155": 2.71, "Cl158": -0.55, "Cl160": -0.63, "sum over the atoms from the gas": -0.27}, "gap_eV": {"r²SCAN+rVV10": 1.7, "HSE06-D3(BJ)": 2.73}, "dipole_e_Å": -0.22, "other_bonds_since_the_reactants": "O127–W155 formed, and Al99–O127 parted"}, {"state": "the path's start", "is": "a minimum", "energy_eV": -0.99, "lengths_Å": {"H135–Cl158": 2.57, "W155–O114": 2.04, "O114–H135": 0.99, "W155–O128": 3.71, "W155–Cl158": 2.52}, "other_bonds_since_the_reactants": "Al100–O114 parted"}, {"state": "the saddle", "is": "a saddle", "energy_eV": -0.33, "lengths_Å": {"H135–Cl158": 1.66, "W155–O114": 1.83, "O114–H135": 1.13, "W155–O128": 3.45, "W155–Cl158": 3.53}, "angles_deg": {"O114–H135–Cl158": 167, "W155–Cl158–H135": 36, "H135–O114–W155": 106, "Cl158–W155–O114": 51}, "stiff_vibrations_per_cm": [1456, 3585], "bonded_neighbours_Å": {"O114": "H135 1.13, W155 1.83", "O128": "H151 0.97, Al109 1.83, Al100 1.87", "H135": "O114 1.13, Cl158 1.66", "W155": "O156 1.69, O114 1.83, Cl157 2.28, Cl159 2.35, Cl160 2.35", "Cl158": "H135 1.66"}, "bader_charges_e": {"O114": -1.06, "O128": -1.52, "H135": 0.58, "W155": 2.69, "Cl158": -0.69}, "gap_eV": {"r²SCAN+rVV10": 2.34, "HSE06-D3(BJ)": 3.25}, "dipole_e_Å": -0.6, "other_bonds_since_the_reactants": "Al100–O114 and Al110–O114 parted"}, {"state": "the path's end", "is": "a minimum", "energy_eV": -0.45, "lengths_Å": {"H135–Cl158": 1.32, "W155–O114": 1.74, "O114–H135": 1.75, "W155–O128": 3.33, "W155–Cl158": 4.08}, "stiff_vibrations_per_cm": [2361, 3602], "bonded_neighbours_Å": {"O114": "W155 1.74", "O128": "H151 0.97, Al109 1.82, Al100 1.86", "H135": "Cl158 1.32", "W155": "O156 1.72, O114 1.74, Cl157 2.30, Cl159 2.38, Cl160 2.39", "Cl158": "H135 1.32"}, "bader_charges_e": {"O114": -0.94, "O128": -1.53, "H135": 0.41, "W155": 2.68, "Cl158": -0.42}, "gap_eV": {"r²SCAN+rVV10": 3.07, "HSE06-D3(BJ)": 4.23}, "dipole_e_Å": -0.62, "other_bonds_since_the_reactants": "Al100–O114 and Al110–O114 parted"}, {"state": "the surface after the step", "is": "a minimum", "lengths_Å": {"W155–O114": 1.76, "W155–O128": 3.57}, "stiff_vibrations_per_cm": [3595], "bonded_neighbours_Å": {"O114": "W155 1.76, Al110 1.99", "O128": "H151 0.97, Al109 1.82, Al100 1.88", "W155": "O156 1.70, O114 1.76, Cl159 2.32, Cl160 2.34, Cl157 2.40"}, "bader_charges_e": {"O114": -1.09, "O128": -1.52, "W155": 2.67}, "gap_eV": {"r²SCAN+rVV10": 2.74, "HSE06-D3(BJ)": 3.87}, "band_edges_from_the_vacuum_eV": {"r²SCAN+rVV10": {"highest_filled": -6.87, "lowest_empty": -4.12}, "HSE06-D3(BJ)": {"highest_filled": -7.65, "lowest_empty": -3.77}}, "dipole_e_Å": -0.14, "other_bonds_since_the_reactants": "Al100–O114 parted"}, {"state": "the leaving gas", "is": "a molecule of HCl", "lengths_Å": {"H135–Cl158": 1.28}, "stiff_vibrations_per_cm": [2970], "bonded_neighbours_Å": {"H135": "Cl158 1.28", "Cl158": "H135 1.28"}, "bader_charges_e": {"H135": 0.28, "Cl158": -0.28}, "homo_lumo_gap_eV": {"r²SCAN+rVV10": 7.8, "HSE06-D3(BJ)": 8.31}}]}, "structures": {"about": "Positions in Å of the reacting groups and the atoms that hold them, with the vacuum along +z. The slab is periodic in its plane, so two bonded atoms may be printed a cell apart. The minima and saddles are r²SCAN+rVV10's.", "the path's start": "Al100 1.81 5.08 11.24; Al109 3.59 3.13 11.72; Al110 2.74 7.85 11.75; O114 1.67 7.08 13.32; O128 3.12 4.70 12.52; H135 0.89 7.68 13.22; H151 3.87 5.32 12.61; W155 2.08 6.91 15.31; O156 3.41 5.90 14.97; Cl157 2.20 6.86 17.60; Cl158 0.17 8.53 15.53; Cl159 0.47 5.22 15.46; Cl160 3.41 8.83 15.30", "the saddle": "Al100 1.82 5.08 11.22; Al109 3.59 3.14 11.72; Al110 2.79 7.90 11.63; O114 1.88 6.83 14.15; O128 3.13 4.72 12.50; H135 1.09 7.54 14.55; H151 3.89 5.33 12.57; W155 2.80 6.22 15.60; O156 4.15 5.33 15.09; Cl157 2.73 6.33 17.88; Cl158 0.09 8.47 15.49; Cl159 1.29 4.44 15.78; Cl160 3.92 8.30 15.68", "the path's end": "Al100 1.82 5.08 11.20; Al109 3.59 3.14 11.71; Al110 2.79 7.90 11.62; O114 2.10 6.64 14.44; O128 3.13 4.73 12.47; H135 1.29 8.07 15.03; H151 3.87 5.35 12.54; W155 3.12 5.83 15.61; O156 4.47 5.03 14.92; Cl157 2.82 5.91 17.88; Cl158 0.62 9.06 15.59; Cl159 1.74 3.90 15.62; Cl160 4.37 7.85 15.87"}, "run_times": ["search for the step's paths with the learned potential PET-MAD and D3(BJ) (160 atoms): 9,151 s on 16 vCPUs (AMD EPYC).", "first guesses at the step's saddles with the learned potential PET-MAD and D3(BJ) (160 atoms): 580 s on 16 vCPUs (AMD EPYC).", "searches for saddles and their ends with a learned potential, and not DFT, 3 runs (160 atoms): 32 to 382 s each on one shared H100.", "turning groups about their bonds, with no energies: 2 s on 4 vCPUs (AMD EPYC).", "relaxations with a learned potential, and not DFT, 2 runs (158 to 160 atoms): 35 to 49 s each on one shared H100.", "checks of the proposed structures with the learned potential PET-MAD and D3(BJ), 2 runs (160 atoms): 53 to 259 s each on 8 vCPUs (AMD EPYC, Intel Xeon).", "r²SCAN+rVV10 relaxation in VASP, with the learned potential PET-MAD choosing the steps, 11 runs (154 to 160 atoms): 380 to 3,347 s each on 32 vCPUs (AMD EPYC, Intel Xeon).", "r²SCAN+rVV10 single point in VASP, after a rough start in RPBE, 14 runs (154 to 160 atoms): 250 to 5,820 s each on 32 vCPUs (AMD EPYC, Intel Xeon).", "r²SCAN+rVV10 relaxation of a molecule in VASP, with the learned potential PET-MAD choosing the steps, 2 runs (2 to 6 atoms): 58 to 1,236 s each on 8 vCPUs (AMD EPYC, Intel Xeon).", "r²SCAN+rVV10 single point of a molecule in VASP, after a rough start in RPBE, 2 runs (2 to 6 atoms): 74 to 456 s each on 8 vCPUs (AMD EPYC, Intel Xeon).", "r²SCAN+rVV10 search for saddles and their ends in VASP, with the learned potential PET-MAD choosing the steps (160 atoms): 13,158 s on 32 vCPUs (Intel Xeon).", "search for the lowest product with the learned potential PET-MAD and D3(BJ) (160 atoms): 681 s on 16 vCPUs (AMD EPYC).", "relaxations with the learned potential PET-MAD and D3(BJ) (158 atoms): 177 s on 16 vCPUs (Intel Xeon).", "rev-vdW-DF2 single point in VASP, after a rough start in RPBE, 6 runs (154 to 160 atoms): 207 to 786 s each on 16 vCPUs (AMD EPYC, Intel Xeon).", "RPBE single point in VASP, after a rough start in RPBE, 6 runs (154 to 160 atoms): 199 to 514 s each on 16 vCPUs (AMD EPYC, Intel Xeon).", "HSE06-D3(BJ) single point in VASP, after a rough start in RPBE, 6 runs (154 to 160 atoms): 675 to 8,254 s each on 32 vCPUs (AMD EPYC, Intel Xeon).", "rev-vdW-DF2 single point of a molecule in VASP, after a rough start in RPBE, 2 runs (2 to 6 atoms): 36 to 302 s each on 8 vCPUs (AMD EPYC, Intel Xeon).", "RPBE single point of a molecule in VASP, after a rough start in RPBE, 2 runs (2 to 6 atoms): 19 to 126 s each on 8 vCPUs (AMD EPYC, Intel Xeon).", "HSE06-D3(BJ) single point of a molecule in VASP, after a rough start in RPBE, 2 runs (2 to 6 atoms): 24 to 588 s each on 8 vCPUs (AMD EPYC).", "r²SCAN+rVV10 force constants by finite differences in VASP, 5 runs (154 to 160 atoms): 4,406 to 8,150 s each on 32 vCPUs (AMD EPYC, Intel Xeon).", "r²SCAN+rVV10 force constants by finite differences in VASP, 2 runs (2 to 6 atoms): 311 to 1,340 s each on 8 vCPUs (AMD EPYC)."]}